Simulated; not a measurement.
{"title": "PH₂* → PH* + H*, at the two atoms of one dimer (Si–PH₂ and Si–H) on Si(001)-2×1, with one Ge atom in the nearest like top site that isn't bonded to the site", "sort": "decomposition of an adsorbed fragment", "process": "epitaxy on Si from the vapour, or its doping, pretreatment or contamination", "equation": "PH₂* → PH* + H*", "surface": "Si(001)-2×1, with one Ge atom in the nearest like top site that isn't bonded to the site: rows of dimers, eight to a cell. It is clean but for the reacting site. The site is the two atoms of one dimer (Si and Si), of which the first bears PH₂ and the second H. In the equation, * marks a group on the surface.", "series": [{"series": "decomposition of an adsorbed fragment, as a guest atom changes (reaction: PH₂* → PH* + H*; crystal: Si; face: (001)-2×1; cover of the other sites: none; other atom's group: H; at the two atoms of one dimer (Si–PH₂ and Si–H))", "what_changes": "a guest atom", "here": "with one Ge atom in the nearest like top site that isn't bonded to the site"}, {"series": "decomposition of an adsorbed fragment, as the reaction changes (crystal: Si; face: (001)-2×1; cover of the other sites: none; site: the two atoms of one dimer; other atom's group: H; a guest atom: with one Ge atom in the nearest like top site that isn't bonded to the site)", "what_changes": "the reaction", "here": "PH₂* → PH* + H*, at the two atoms of one dimer (Si–PH₂ and Si–H)"}], "method": {"slab": "The slab has 7 atomic layers, and was built at the bulk's r²SCAN+rVV10 lattice constants. Its lowest two layers are held, as is the underside's ending of H. The top's reconstruction and cover were chosen, and weren't tested against others. For this record DFT relaxed all but the 64 held atoms of the slab's 148 (GeSi₁₁₁PH₃₅), in a periodic cell of 15.37 by 15.37 Å at 90° (2.36 nm²) that is 25 Å high.", "dft": "Plane-wave PAW DFT in our DFT code, with a cutoff of 510 eV (around which the plane waves fade out), the single k-point (0.25, 0.25), Gaussian smearing of 0.02 eV and a dipole correction. Structures were converged on r²SCAN+rVV10's own forces, to 0.03 eV/Å unless a doubt says otherwise, by our optimiser, in which a learned potential only chooses the next point. Each energy is then a single point with a search for lower electronic states, magnetic ones included. The values in HSE06-D3(BJ), rev-vdW-DF2 and RPBE are such single points on r²SCAN+rVV10's structures, and not those methods' own minima or saddles. RPBE has no dispersion term, so can put a state that dispersion binds, as it does a large adsorbed molecule, far too high.", "search": "Paths were searched with the potential PET-MAD (PET-MAD-S 1.6, learned from r²SCAN without spin), with D3(BJ) added. From 16 choices of reacting atoms it relaxed 97 poses with the bonds half made, tried to climb from 16 of them to saddles, and drove the bonds from 10 other starts, and found 12 paths, repeats included. The choices were of these sorts: the group's H moves to a surface Ge atom that is two bonds from its site, and its P atom bonds to a surface Si atom that is bonded to its site; the group's H moves to a surface Ge atom that is two bonds from its site, and its P atom bonds to a surface Si atom that is two bonds from its site; the group's H moves to a surface Ge atom that is two bonds from its site, and its P atom bonds to a surface Si atom that is three or more bonds from its site; the group's H moves to a surface Si atom that is two bonds from its site, and its P atom bonds to a surface Si atom that is bonded to its site; the group's H moves to a surface Si atom that is two bonds from its site, and its P atom bonds to a surface Ge atom that is two bonds from its site; the group's H moves to a surface Si atom that is two bonds from its site, and its P atom bonds to a surface Si atom that is three or more bonds from its site; the group's H moves to a surface Si atom that is three or more bonds from its site, and its P atom bonds to a surface Si atom that is bonded to its site; the group's H moves to a surface Si atom that is three or more bonds from its site, and its P atom bonds to a surface Ge atom that is two bonds from its site; and 2 more. 3 of the lowest paths were then tried in DFT. The record gives one that runs downhill from the gas if there is one, and otherwise the lowest, preferring those without side reactions. Each saddle has a negative curvature in DFT, and was followed down on both sides. A lower path, or another reaction altogether, may exist.", "zero_point_terms": "They are harmonic, from the vibrations of 12 atoms at and around the reacting bonds, with all the others held. Each is for r²SCAN+rVV10's own states, and needn't suit a method whose value is between others.", "warnings": "The optimiser's points go through the program's interface for dynamics, which can warn of a trajectory's energy whenever the search jumps to an unrelated structure. A real change of electronic state at a given structure shows against its single point, and is then listed as a doubt."}, "known_errors": ["This sort of step missed our check against measurements. Against a barrier that we estimated from the measured lifetime of SiH₃ on Si(001) and an assumed prefactor, with zero-point terms added and the lowest of our mechanisms, r²SCAN+rVV10 was 0.34 eV too low (36% of its size). On the same structures the error was 0.34 eV (37%) in HSE06-D3(BJ), 0.53 eV (56%) in rev-vdW-DF2, 0.40 eV (43%) in RPBE.", "In 94 random steps of this kind, a second search with two to four times the tries found a path more than 0.1 eV lower, or one with no barrier, in 6, where barriers averaged 1.0 eV. Six slower ones hadn't ended, and neither search can find a mechanism that wasn't among its routes.", "On our structures, mostly of non-metals, VASP's single points repeated 133 of r²SCAN+rVV10's barriers to 0.008 eV on average (1% of their mean size), and 159 reaction energies to 0.012 eV (1%). A finer k-mesh moved such values by under 0.01 eV on average (under 1%), and by 0.17 eV at most.", "Energies are electronic ones, extrapolated to no smearing, with no zero-point, thermal or entropy terms and no spin–orbit coupling. They hold for this slab and coverage, and the slab's size wasn't varied for this case."], "doubts": ["Some of these results are doubtful; see the notes after them."], "reacting_bonds": {"site_and_mechanism": "the group's H moves to a surface Si atom that is two bonds from its site, and its P atom bonds to a surface Ge atom that is two bonds from its site", "bonds_to_form": ["H147–Si15", "P146–Ge7"], "bonds_to_break": ["P146–H147"]}, "outcome": "Two saddles were found on the path.", "values": [{"quantity": "barrier", "definition": "The energy of saddle 1 less that of the surface before the step. It's the path's largest rise from a minimum to a later saddle. The path itself starts 0.09 eV above the latter, and no barrier between those two was calculated.", "eV": {"r²SCAN+rVV10": 0.86, "HSE06-D3(BJ)": 1.03, "rev-vdW-DF2": 0.98, "RPBE": 1.01}, "agreement": "The slab's 3 methods with dispersion span 0.17 eV, or 20% of r²SCAN+rVV10's value.", "zero_point_term_to_add_eV": {"r²SCAN+rVV10": -0.11}}, {"quantity": "reverse barrier", "definition": "The energy of saddle 1 less that of the path's end. It's the largest such rise on the way back from the path's end.", "eV": {"r²SCAN+rVV10": 0.95, "HSE06-D3(BJ)": 0.97, "rev-vdW-DF2": 0.76, "RPBE": 0.72}, "agreement": "The slab's 3 methods with dispersion span 0.21 eV, or 22% of r²SCAN+rVV10's value.", "zero_point_term_to_add_eV": {"r²SCAN+rVV10": -0.11}}, {"quantity": "reaction energy", "definition": "The energy of the path's end less that of the surface before the step. It's negative where the step releases energy. The product is the minimum in which this path ends, and may not be the lowest.", "eV": {"r²SCAN+rVV10": -0.09, "HSE06-D3(BJ)": 0.06, "rev-vdW-DF2": 0.22, "RPBE": 0.29}, "agreement": "The slab's 3 methods with dispersion disagree on the sign, and span 0.31 eV. RPBE, without dispersion, has the opposite sign to r²SCAN+rVV10.", "zero_point_term_to_add_eV": {"r²SCAN+rVV10": 0.0}}, {"quantity": "reaction energy to the lowest product found", "definition": "The same equation's energy, to the lowest product of a separate search over sites and conformers, which was built by rule and relaxed by DFT. No path to that product was calculated. This case's series take this value. Its route or site, before it relaxed: the group's P atom bridges to a Si atom of the next dimer along the row, and what it loses takes that dimer's other atom. In it Si15 is bonded to Si27, P146, Si16 and Si31; Si16 is bonded to H147, Si28, Si32 and Si15; P146 is bonded to H148, Si15 and Si11; H147 is bonded to Si16. Its total moment in r²SCAN+rVV10 is 0.0 μB, unlike that of the path's end.", "eV": {"r²SCAN+rVV10": -0.63, "HSE06-D3(BJ)": -0.54, "rev-vdW-DF2": -0.54, "RPBE": -0.48}, "agreement": "The slab's 3 methods with dispersion agree on the sign, and span 0.09 eV, or 14% of r²SCAN+rVV10's value. RPBE, without dispersion, has the same sign as r²SCAN+rVV10."}], "rate_constants": {"about": "log₁₀ of rates in s⁻¹ over one saddle at one site, by harmonic transition-state theory. Each takes its method's energies, and r²SCAN+rVV10's quantum vibrations of the atoms that the zero-point terms cover, with those under 50 cm⁻¹ raised to that. The spread is that of the methods with dispersion. It isn't the whole error, since tunnelling, other paths, anharmonic motion and the other atoms' entropy are left out. None is given where a barrier is too low for the theory, or from a molecule that the method binds by under 3kT. They haven't been checked against measurements, and aren't rates of growth or etching.", "tables": [{"of": "From the surface before the step over saddle 1.", "rates": [{"celsius": 400, "log10_per_second": {"r²SCAN+rVV10": 6.8, "HSE06-D3(BJ)": 5.5, "rev-vdW-DF2": 5.9, "RPBE": 5.7}, "spread_in_decades": 1.3}, {"celsius": 600, "log10_per_second": {"r²SCAN+rVV10": 8.1, "HSE06-D3(BJ)": 7.1, "rev-vdW-DF2": 7.5, "RPBE": 7.3}, "spread_in_decades": 1.0}, {"celsius": 800, "log10_per_second": {"r²SCAN+rVV10": 9.0, "HSE06-D3(BJ)": 8.2, "rev-vdW-DF2": 8.4, "RPBE": 8.3}, "spread_in_decades": 0.8}, {"celsius": 1000, "log10_per_second": {"r²SCAN+rVV10": 9.6, "HSE06-D3(BJ)": 8.9, "rev-vdW-DF2": 9.1, "RPBE": 9.0}, "spread_in_decades": 0.7}]}, {"of": "Backwards from the path's end over saddle 1.", "rates": [{"celsius": 400, "log10_per_second": {"r²SCAN+rVV10": 7.1, "HSE06-D3(BJ)": 6.9, "rev-vdW-DF2": 8.6, "RPBE": 8.8}, "spread_in_decades": 1.7}, {"celsius": 600, "log10_per_second": {"r²SCAN+rVV10": 8.6, "HSE06-D3(BJ)": 8.5, "rev-vdW-DF2": 9.8, "RPBE": 9.9}, "spread_in_decades": 1.3}, {"celsius": 800, "log10_per_second": {"r²SCAN+rVV10": 9.6, "HSE06-D3(BJ)": 9.5, "rev-vdW-DF2": 10.5, "RPBE": 10.7}, "spread_in_decades": 1.0}, {"celsius": 1000, "log10_per_second": {"r²SCAN+rVV10": 10.3, "HSE06-D3(BJ)": 10.2, "rev-vdW-DF2": 11.0, "RPBE": 11.2}, "spread_in_decades": 0.8}]}]}, "notes": ["HSE06-D3(BJ)'s values are less sure, since the program warned of the surface before the step, saddle 1, saddle 2 and the path's end (dispersion reference change).", "rev-vdW-DF2's values are less sure, since the program warned of the path's end (changed order)."], "states": {"about": "All of these are r²SCAN+rVV10's, unless a key names another method. An atom's number is its place in the cell, and a bonded neighbour is any atom within about 1.3 times the sum of the covalent radii, which at a saddle can be a mere contact. Energies count from the surface before the step, with any arriving gas far away. An imaginary wavenumber is from DFT's curvature along a direction that the optimiser's model gave, so its size is a lower limit. Stiff vibrations are the harmonic ones above 1300 cm⁻¹, of the atoms around the reacting bonds alone. Bader's charges are left out where their basins were doubtful, and on a slab with covalent bonds between like atoms, where their signs can mislead. Löwdin's are on another scale, and are too positive by the electrons that their orbitals miss, as their mean shows. Atoms' moments are Hirshfeld's. A slab's gap and edges are those of the whole thin slab at its k-points, surface states and underside included, so they aren't the material's own. Those points omit Γ, so they can overstate even the slab's gap, and serve only to compare states. The dipole is the whole cell's, and is positive where its positive end is on top.", "in_order": [{"state": "the surface before the step", "is": "a minimum", "energy_eV": 0.0, "lengths_Å": {"H147–Si15": 3.39, "P146–Ge7": 4.12, "P146–H147": 1.42}, "stiff_vibrations_per_cm": [2340, 2357], "bonded_neighbours_Å": {"Ge7": "Si8 2.42, Si19 2.46, Si23 2.47", "Si15": "Si16 2.32, Si31 2.37, Si27 2.39", "P146": "H147 1.42, H148 1.43, Si11 2.27", "H147": "P146 1.42"}, "loewdin_charges_e": {"Ge7": -0.17, "Si15": -0.14, "P146": 0.0, "H147": 0.05, "mean of all atoms": 0.04}, "gap_eV": {"r²SCAN+rVV10": 0.65, "HSE06-D3(BJ)": 1.03}, "band_edges_from_the_vacuum_eV": {"r²SCAN+rVV10": {"highest_filled": -5.34, "lowest_empty": -4.69}, "HSE06-D3(BJ)": {"highest_filled": -5.51, "lowest_empty": -4.48}}, "dipole_e_Å": -0.27}, {"state": "the path's start", "is": "a minimum", "energy_eV": 0.09, "lengths_Å": {"H147–Si15": 3.62, "P146–Ge7": 4.14, "P146–H147": 1.42}}, {"state": "saddle 1", "is": "a saddle", "energy_eV": 0.86, "lengths_Å": {"H147–Si15": 1.7, "P146–Ge7": 5.11, "P146–H147": 1.86}, "angles_deg": {"P146–H147–Si15": 145, "H147–P146–Ge7": 140}, "imaginary_wavenumber_per_cm": 1101, "stiff_vibrations_per_cm": [2328], "bonded_neighbours_Å": {"Ge7": "Si8 2.43, Si19 2.46, Si23 2.47", "Si15": "H147 1.70, Si27 2.34, Si16 2.37, Si31 2.38", "P146": "H148 1.43, Si11 2.28", "H147": "Si15 1.70"}, "loewdin_charges_e": {"Ge7": -0.17, "Si15": 0.11, "P146": 0.0, "H147": -0.03, "mean of all atoms": 0.04}, "moments_muB": {"cell": 0.0, "Si16": 0.55, "P146": -0.44, "Si15": -0.19}, "gap_eV": {"r²SCAN+rVV10": 0.55, "HSE06-D3(BJ)": 0.9}, "dipole_e_Å": -0.25}, {"state": "intermediate 1", "is": "a minimum", "energy_eV": 0.2, "lengths_Å": {"H147–Si15": 1.49, "P146–Ge7": 4.21, "P146–H147": 3.92}}, {"state": "saddle 2", "is": "a saddle", "energy_eV": 0.36, "lengths_Å": {"H147–Si15": 1.49, "P146–Ge7": 2.78, "P146–H147": 5.22}, "angles_deg": {"P146–H147–Si15": 93, "H147–P146–Ge7": 140}, "imaginary_wavenumber_per_cm": 79, "stiff_vibrations_per_cm": [2168, 2323], "bonded_neighbours_Å": {"Ge7": "Si23 2.42, Si8 2.45, Si19 2.53, P146 2.78", "Si15": "H147 1.49, Si31 2.36, Si27 2.37, Si16 2.39", "P146": "H148 1.43, Si11 2.28, Ge7 2.78", "H147": "Si15 1.49"}, "loewdin_charges_e": {"Ge7": -0.09, "Si15": 0.17, "P146": -0.06, "H147": -0.04, "mean of all atoms": 0.04}, "moments_muB": {"cell": 0.0, "Si16": 0.58, "P146": -0.35}, "gap_eV": {"r²SCAN+rVV10": 0.25, "HSE06-D3(BJ)": 0.51}, "dipole_e_Å": -0.26}, {"state": "the path's end", "is": "a minimum", "energy_eV": -0.09, "lengths_Å": {"H147–Si15": 1.49, "P146–Ge7": 2.48, "P146–H147": 5.66}, "stiff_vibrations_per_cm": [2167, 2319], "bonded_neighbours_Å": {"Ge7": "Si23 2.37, Si8 2.44, Si19 2.47, P146 2.48", "Si15": "H147 1.49, Si31 2.37, Si27 2.37, Si16 2.39", "P146": "H148 1.43, Si11 2.38, Ge7 2.48", "H147": "Si15 1.49"}, "loewdin_charges_e": {"Ge7": 0.03, "Si15": 0.17, "P146": -0.04, "H147": -0.04, "mean of all atoms": 0.04}, "moments_muB": {"cell": -2.0, "Si16": -0.59, "Si8": -0.58, "Si3": -0.13}, "gap_eV": {"r²SCAN+rVV10": 0.51, "HSE06-D3(BJ)": 0.84}, "dipole_e_Å": -0.2}]}, "structures": {"about": "Positions in Å of the reacting groups and the atoms that hold them, with the vacuum along +z. The slab is periodic in its plane, so two bonded atoms may be printed a cell apart. The minima and saddles are r²SCAN+rVV10's.", "the path's start": "Ge7 8.22 3.87 15.39; Si8 10.50 3.81 14.56; Si11 8.36 7.65 15.00; Si15 8.47 11.51 14.88; Si16 10.77 11.55 14.83; Si19 7.78 2.04 13.82; Si23 7.81 5.71 13.80; Si27 7.79 9.57 13.76; Si31 7.78 13.44 13.76; P146 7.62 7.57 17.14; H147 7.82 8.96 17.36; H148 6.26 7.74 16.77", "saddle 1": "Ge7 8.23 3.87 15.42; Si8 10.50 3.82 14.58; Si11 8.38 7.80 14.98; Si15 8.42 11.37 14.96; Si16 10.79 11.51 14.90; Si19 7.77 2.03 13.84; Si23 7.78 5.76 13.89; Si27 7.84 9.59 13.56; Si31 7.76 13.37 13.86; P146 7.74 8.72 16.96; H147 7.98 10.44 16.32; H148 6.37 8.82 16.56", "saddle 2": "Ge7 8.23 4.11 15.29; Si8 10.57 3.84 14.59; Si11 8.40 7.53 14.98; Si15 8.42 11.52 15.03; Si16 10.81 11.53 14.94; Si19 7.72 2.05 13.92; Si23 7.84 5.76 13.57; Si27 7.77 9.56 13.88; Si31 7.77 13.42 13.78; P146 7.87 6.37 16.87; H147 7.90 11.57 16.42; H148 6.49 6.27 16.51", "the path's end": "Ge7 8.43 4.16 15.02; Si8 10.85 3.91 14.94; Si11 8.41 7.43 14.96; Si15 8.41 11.49 15.06; Si16 10.80 11.51 14.96; Si19 7.73 2.05 13.93; Si23 7.88 5.80 13.40; Si27 7.76 9.51 13.92; Si31 7.77 13.39 13.80; P146 7.81 5.90 16.68; H147 7.89 11.55 16.45; H148 6.44 5.88 16.25"}, "notes_on_the_results": {"doubts": ["In at least one state a bare dimer is flat, with opposed spins, where the clean face's are buckled. ", "The program warned of the lowest product in HSE06-D3(BJ) (dispersion reference change).", "The total spin changes between saddle 2 and the path's end. The crossing between the spin states wasn't calculated, and may lie higher or slow the step.", "The program warned of the electronic state or energy of the path's end (changed order)."]}, "run_times": ["relaxations with the learned potential PET-MAD and D3(BJ) (148 atoms): 93 s on 8 vCPUs (AMD EPYC).", "r²SCAN+rVV10 relaxation in our DFT code, with the learned potential PET-MAD choosing the steps, 14 runs (148 atoms): 63 to 397 s each on 16 vCPUs (AMD EPYC, Intel Xeon).", "r²SCAN+rVV10 single point in our DFT code, with a search for lower electronic states, 23 runs (148 atoms): 130 to 577 s each on 16 vCPUs (AMD EPYC, Intel Xeon).", "search for the step's paths with the learned potential PET-MAD and D3(BJ) (148 atoms): 3,293 s on 16 vCPUs (AMD EPYC).", "r²SCAN+rVV10 search for saddles and their ends in our DFT code, with the learned potential PET-MAD choosing the steps, 2 runs (148 atoms): 1,062 to 9,735 s each on 16 vCPUs (AMD EPYC).", "rev-vdW-DF2 single point in our DFT code, with a search for lower electronic states, 2 runs (148 atoms): 87 to 104 s each on 16 vCPUs (AMD EPYC, Intel Xeon).", "RPBE single point in our DFT code, with a search for lower electronic states, 2 runs (148 atoms): 61 to 65 s each on 16 vCPUs (AMD EPYC).", "HSE06-D3(BJ) single point in our DFT code, with a search for lower electronic states (148 atoms): 26 s on one H100.", "rev-vdW-DF2 single points on 3 structures in our DFT code, with a search for lower electronic states (148 atoms): 519 s on 16 vCPUs (AMD EPYC).", "RPBE single points on 3 structures in our DFT code, with a search for lower electronic states (148 atoms): 423 s on 16 vCPUs (AMD EPYC).", "HSE06-D3(BJ) single points on 3 structures in our DFT code, with a search for lower electronic states (148 atoms): 70 s on one H200.", "r²SCAN+rVV10 force constants by finite differences in our DFT code, 4 runs (148 atoms): 1,010 to 4,265 s each on 16 vCPUs (AMD EPYC).", "search for the lowest product with the learned potential PET-MAD and D3(BJ) (148 atoms): 486 s on 16 vCPUs (AMD EPYC).", "HSE06-D3(BJ) single point in our DFT code, with a search for lower electronic states (148 atoms): 1,085 s on 16 vCPUs (Intel Xeon)."]}